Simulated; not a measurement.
{"formula": "NbV7Mo4", "space_group": "P-1", "property": "orbital make-up of the electronic states", "method": {"name": "r²SCAN, with Löwdin's projections of the states", "program": "our DFT code", "known_error": "In our tests on 61 crystals, our DFT code and VASP agreed within 0.05 eV on a centre and 1 point on a share nine times in ten, but another choice of orbitals often changes a share by 10 to 60% of itself, and typically moves a centre by 0.1 eV, or by 0.3 for an early metal's d and 0.7 for a metal's p."}, "notes": ["Our DFT code projects the states on free atoms' orbitals, made orthogonal by Löwdin's method, and our own script averages over energy, so counts and shares are approximate.", "A shell's centre is the mean energy of the middle 80% of its filled states, over all its element's atoms, and its marks are the means around their 10% and 90% points. Its count includes its share of the bonds, so a formally empty shell has one too.", "Energies are from the Fermi level, and states are counted down to −17 eV. A shell may have gaps between its marks, so its centre is a mean and needn't be a level. Weight in a distant band can pull a mark far out, and the centre too.", "Densities of states are of both spins, and are converged to about 5%, except beside narrow peaks and in dips. Those at the Fermi level are averaged over about 0.1 eV, so beside a steep edge they take in its tail.", "The rest of the states lies in shells that aren't named, such as most elements' outer s, or in no orbital, as between the atoms. Most metals' empty p shells aren't projected on, so their neighbours' counts and shares take in part of that weight."], "structure": {"cell": {"a": 2.727, "b": 5.003, "c": 12.919, "alpha": 88.38, "beta": 89.24, "gamma": 79.04}, "sites": [["Nb", "1a", 0, 0, 0], ["V", "1e", 0.5, 0.5, 0], ["V", "2i", 0.0058, 0.0034, 0.3386], ["V", "2i", 0.2572, 0.247, 0.8261], ["V", "2i", 0.2607, 0.2451, 0.4992], ["Mo", "2i", 0.2494, 0.2553, 0.1721], ["Mo", "2i", 0.4965, 0.5073, 0.3392]], "relaxed_in": "r²SCAN", "starting_structure": "a calculated one from the Alexandria database"}, "values": {"filled_shells": {"Nb 4d": {"electrons_per_atom": 4.4, "centre_eV": -1.99, "lower_mark_eV": -3.7, "upper_mark_eV": -0.5}, "V 3d": {"electrons_per_atom": 3.9, "centre_eV": -1.42, "lower_mark_eV": -3.2, "upper_mark_eV": -0.2}, "Mo 4d": {"electrons_per_atom": 5.4, "centre_eV": -2.31, "lower_mark_eV": -3.8, "upper_mark_eV": -0.7}}, "states_at_the_fermi_level_per_eV_per_atom": 1.15, "mean_states_per_eV_per_atom_in_ranges_from_the_fermi_level": {"−1.5 to 0 eV": 1.44, "−0.3 to 0 eV": 1.36, "0 to 0.3 eV": 0.88, "0 to 1.5 eV": 0.67}, "shares_at_the_fermi_level_percent": {"V 3d": 67, "Mo 4d": 14, "Nb 4d": 5, "the rest": 14}, "states_at_the_fermi_level_per_eV_per_atom_of_its_element": {"Nb 4d": 0.64, "V 3d": 1.32, "Mo 4d": 0.5}}, "ground_state": {"method": "r²SCAN", "program": "our DFT code", "energy_above_hull_meV_per_atom": 53, "magnetic_order": "none"}, "notes_on_the_results": {"notes": ["Within 1.5 eV of the Fermi level the density of states, per eV and atom and averaged over about 0.1 eV, is highest (1.52) at −0.45 eV. It stays above half of that from −2.28 to +0.23 eV, which reaches beyond those 1.5 eV. Within 1.5 eV of the Fermi level it is lowest (0.48) at +0.60 eV."]}, "run_times": {"this_property": ["Our DFT code, r²SCAN single point with density of states (12 atoms, 273 k-points, 1,680-point k-mesh for the density of states): 55 s on 16 vCPUs (AMD EPYC)."]}}